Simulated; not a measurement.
{"formula": "Nd(HF)(BF4)2F", "space_group": "P2_1/m", "property": "refractive index and optical absorption", "method": {"name": "r²SCAN by independent particles, moved to HSE06's gap, without excitons, local fields, phonons or spin–orbit coupling", "program": "our DFT code"}, "notes": ["The 4f electrons of Nd are held in the core, so every transition from or to them is missing, and the real crystal can absorb light below these onsets.", "The onsets rest on HSE06's gap, which is too narrow in such halides, and leave out excitons, which lower a real edge and so take back part of that error. In our tests on five, that gap lay from 1.5 eV under the measured edge of absorption to 0.3 above it.", "Coordinates of k are in the reciprocal axes of the conventional cell.", "The remaining notes are on the crystal's structure and ground state.", "Nd is calculated as trivalent, with its 4f electrons held in the core, so their moment and levels are left out. Its PAW file is pslibrary's, regenerated with an added f projector that was set by agreement with VASP.", "The gap in r²SCAN is usually too narrow, but the 4f levels that are left out, above all Pr's and Tb's, can really lie inside a wide gap, and make the real one narrower still."], "structure": {"cell": {"a": 7.143, "b": 5.878, "c": 8.719, "beta": 112.97}, "sites": [["Nd", "2e", 0.2345, 0.25, 0.1574], ["B", "2e", 0.4219, 0.25, 0.8108], ["B", "2e", 0.739, 0.25, 0.5495], ["H", "2e", 0.9447, 0.25, 0.3616], ["F", "2a", 0, 0, 0], ["F", "2e", 0.2796, 0.25, 0.8868], ["F", "2e", 0.3298, 0.25, 0.6421], ["F", "2e", 0.5735, 0.25, 0.396], ["F", "2e", 0.9506, 0.25, 0.2532], ["F", "2e", 0.9196, 0.25, 0.524], ["F", "4f", 0.2683, 0.556, 0.3593], ["F", "4f", 0.4516, 0.5557, 0.1317]], "relaxed_in": "r²SCAN", "starting_structure": "a calculated one from the Materials Project"}, "values": {"refractive_index_at_long_wavelengths": 1.4, "electronic_permittivity": 1.95, "refractive_index_at_589_nm": 1.4, "birefringence_at_long_wavelengths": 0.008, "birefringence_at_589_nm": 0.009, "abbe_number": 120, "onset_of_direct_absorption_at_1_per_μm_eV": 10.25, "onset_above_band_gap_eV": 0.17, "onset_of_direct_absorption_at_10_per_μm_eV": 10.61, "direct_absorption_at_589_nm_per_μm": 0, "efficiency_of_an_ideal_solar_cell_0.5_μm_thick_by_direct_absorption_percent": 0.0}, "ground_state": {"method": "r²SCAN", "program": "our DFT code", "energy_above_hull_meV_per_atom": 0, "magnetic_order_without_4f_moments": "none"}, "notes_on_the_results": {"notes": ["Every transition is moved up by 1.47 eV, which makes the least direct gap 10.07 eV, as in HSE06. That is also its band gap.", "The transition across r²SCAN's least direct gap, at the zone-boundary point k = (0, 0, 0.5), is weak: its Kane energy 2|p|²/m is 0.03 eV, as a mean over polarisations. The first transition at that point whose mean Kane energy is 1 eV or more lies 1.15 eV higher.", "Some polarisation reaches 1 per μm at 10.22 eV, and at 10.51 eV all of them do, a spread of 0.29 eV. The first polarisation lies along b and the last at 9° from a, 90° apart.", "Up to 17 eV, the mean ε₂, smoothed, has peaks of 2.2 at 12.5 eV and 1.2 at 15.8 eV."], "on_the_method": {"known_error": "We have no test with 4f electrons held in the core, and in our tests on 54 other crystals with direct gaps over 1.2 eV, it missed the refractive index measured below the gap by 3% on average."}}, "run_times": {"this_property": ["Our DFT code, HSE06 single point with band energies (28 atoms, 24 k-points, bands at 4 k-points): 5.9 min on 16 vCPUs (AMD EPYC).", "Our DFT code, r²SCAN single point with independent-particle optics, 2 runs (28 atoms, 60 k-points): 15 s (1 k-point for the optics, 77 empty bands) and 2.6 min (107 empty bands) on 16 vCPUs (AMD EPYC).", "Together these used 2.3 vCPU-hours."]}}